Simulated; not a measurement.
{"formula": "NaB3H8", "space_group": "Pmmn", "property": "one free layer's structure and bands, and the energy to peel it off the crystal", "method": {"name": "r²SCAN+rVV10, with HSE06 for the gap that is marked so", "program": "dft", "known_error": "In our tests its exfoliation energies lay within the wide scatter of measurements for three crystals and 35% under the one measurement for a fourth, the gaps of 11 monolayers were on average a fifth narrower than tunnelling spectra give on a substrate (which itself narrows them), and the ionisation energies of three dichalcogenides were within 0.15 eV of the usual values on a substrate, so that with the narrow gaps their affinities came out 0.4 to 0.6 eV too large, while wide-gap BN's ionisation energy was 1.5 eV too small. Those tests were all without HSE06."}, "notes": ["Energies are for each Å² that the layer has in the crystal.", "The layer's values leave out spin–orbit coupling.", "The shortest contact between the crystal's layers is H–H.", "The layer was relaxed with about 14 Å of vacuum between its images, keeping its symmetry, and wasn't tested for distortions or unstable vibrations. Its cell is converged to about 0.3% by its stress, with any steps made between relaxations in fixed cells.", "The space group and the ground state are the bulk crystal's, as are the sizes of the errors in the later notes, though their warnings about the method hold for the layer too.", "The remaining notes are on the crystal's structure and ground state.", "The gap in r²SCAN+rVV10 is typically 20 to 30% too narrow, by our tests."], "caution": "Some of these results are doubtful; see the notes after them.", "values": {"exfoliation_energy_meV_per_Å2": 15.8, "exfoliation_energy_meV_per_atom": 35, "exfoliation_energy_without_relaxing_the_layer_meV_per_Å2": 19.1, "layer_band_gap_eV": 6.32, "layer_gap_is_direct": false, "layer_least_direct_gap_eV": 6.53, "layer_valence_top_at": "S", "layer_conduction_bottom_at": "Γ", "layer_band_gap_hse06_eV": 6.99, "layer_ionisation_energy_eV": 7.42, "layer_electron_affinity_eV": 1.1, "layer_magnetic_order": "none", "layer_thickness_between_outermost_nuclei_Å": 2.81, "layer_strain_when_freed_percent": {"least": -7.8, "greatest": 2.8}, "layer_spacing_in_the_crystal_Å": 3.76, "shortest_contact_between_layers_Å": 2.35}, "structure": {"free_layer": {"layer_group_in_its_standard_setting": "pm2m", "cell": {"a": 4.698, "b": 5.438, "gamma": 90.0}, "columns": ["element", "x", "y", "height_Å"], "atoms": [["Na", 0.0, 0.1953, 0.0], ["B", 0.5, 0.4556, -0.896], ["B", 0.5, 0.7391, 0.0], ["B", 0.5, 0.4556, 0.896], ["H", 0.2865, 0.3759, -1.403], ["H", 0.7135, 0.3759, -1.403], ["H", 0.5, 0.6703, -1.383], ["H", 0.2833, 0.8566, 0.0], ["H", 0.7167, 0.8566, 0.0], ["H", 0.5, 0.6703, 1.383], ["H", 0.2865, 0.3759, 1.403], ["H", 0.7135, 0.3759, 1.403]], "relaxed_in": "r²SCAN+rVV10"}, "bulk_crystal": {"origin_choice": 2, "cell": {"a": 4.572, "b": 7.515, "c": 5.896}, "sites": [["Na", "2a", 0.25, 0.25, 0.0505], ["B", "2b", 0.25, 0.75, 0.5152], ["B", "4e", 0.25, 0.6317, 0.2528], ["H", "4e", 0.25, 0.5668, 0.4507], ["H", "4f", 0.5267, 0.25, 0.3783], ["H", "8g", 0.0278, 0.5673, 0.1789]], "relaxed_in": "r²SCAN+rVV10", "starting_structure": "a calculated one from the Materials Project"}}, "ground_state": {"method": "r²SCAN+rVV10", "program": "dft", "energy_above_hull_meV_per_atom": 62, "magnetic_order": "none"}, "notes_on_the_results": {"notes": ["Where the edges lie is less sure than the gap, since other valleys may come close.", "In HSE06, by the DFT code, at the same positions and without spin–orbit coupling, the layer's gap is 6.99 eV, indirect by 0.29 eV. The crystal's gap in HSE06 is 6.12 eV.", "The lowest empty level lies so near the vacuum's that it may be a diffuse state, which spreads out from the layer's faces. Its depth, and so the gap and the affinity, can depend much on the functional.", "The remaining notes are on the crystal's structure and ground state.", "Another structure of this formula, a measured one (COD 4337144) in space group Pmn2_1, lies 6 meV per atom below the crystal."]}, "run_times": {"this_property": ["r²SCAN+rVV10 single point, 8 runs: from 4 s to 12 s (both of those: 24 atoms, 80 k-points) on 4 vCPUs, summing to 55 s.", "r²SCAN+rVV10 single point (24 atoms, 80 k-points): 7 s on 16 vCPUs (Intel Xeon).", "r²SCAN+rVV10 relaxation in a fixed cell, 7 runs (12 atoms, 20 k-points, cell with vacuum): from 7 s (5 steps) to 22 s (7 steps) on 4 vCPUs, summing to 89 s.", "r²SCAN+rVV10 relaxation in a fixed cell (24 atoms, 80 k-points, 8 steps): 3 s on one H100 GPU.", "r²SCAN+rVV10 single point (12 atoms, 25 k-points, cell with vacuum): 9 s on 4 vCPUs (AMD EPYC).", "r²SCAN+rVV10 single point with band energies (12 atoms, 25 k-points, bands at 48 k-points, cell with vacuum): 8 s on 16 vCPUs (AMD EPYC).", "r²SCAN+rVV10 single point with band energies, 2 runs (12 atoms, 25 k-points, cell with vacuum): 14 s (bands at 14 k-points) and 15 s (bands at 22 k-points) on 4 vCPUs (AMD EPYC).", "HSE06 single point with band energies, 2 runs (bands at 3 k-points): 8 s (12 atoms, 12 k-points, cell with vacuum) and 8 s (24 atoms, 36 k-points) on 16 vCPUs (AMD EPYC).", "Together these used 20 vCPU-minutes and 3 s of an H100."]}}